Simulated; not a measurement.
{"formula": "BaAgF5", "space_group": "P-1", "property": "Seebeck coefficient against doping and temperature", "of": {"carriers": "electrons"}, "method": {"name": "Boltzmann equation at a constant relaxation time, on HSE06's bands with spin–orbit coupling, as our own script fitted them to its levels and r²SCAN's", "program": "The DFT code and BoltzTraP2 26.3.1", "known_error": "In our only tests with gaps over 1 eV in r²SCAN, on three oxides and TiCoSb, whose gaps reach 2.2 eV, it fell short of all 14 measured coefficients, typically by a third."}, "notes": ["BoltzTraP2 interpolated the bands from 312 k-points that symmetry leaves distinct, and misses further points near the edges by about 1 meV.", "Each mass is that of one parabolic band with as many electrons and the same conductivity or Seebeck coefficient.", "While one sign of carrier conducts, the coefficient depends on how the relaxation time changes with energy, and not on its length. The second set of values has scattering in proportion to the density of states, which in doped crystals missed measurements by more, nearly always falling short, and sometimes had the wrong sign.", "Doping only moves the Fermi level in the static crystal's bands, which is crude at 10²¹ per cm³. Phonon drag and polarons are left out, and whether the crystal can be so doped or so heated isn't calculated.", "The remaining notes are on the crystal's structure and ground state.", "In our tests on oxides and fluorides of Cu or Ag that is beyond divalent, the gap in r²SCAN was typically 45 to 65% narrower than HSE06's, which may itself be too wide."], "caution": "Some of these results are doubtful; see the notes after them.", "values": {"net_doping_per_cm3": [1e+18, 1e+19, 1e+20, 1e+21], "seebeck_coefficient_microvolt_per_K": {"300 K": [-784, -586, -387, -187], "600 K": [-823, -625, -426, -226], "900 K": [-839, -641, -442, -241]}, "seebeck_coefficient_with_scattering_by_density_of_states_microvolt_per_K": {"300 K": [-748, -549, -352, -161], "600 K": [-815, -616, -418, -220], "900 K": [-838, -640, -441, -242]}, "seebeck_coefficient_by_axis_microvolt_per_K": {"best conducting": {"300 K": [-793, -595, -396, -195], "600 K": [-828, -630, -431, -230], "900 K": [-842, -644, -445, -244]}, "second": {"300 K": [-758, -559, -361, -162], "600 K": [-808, -609, -411, -211], "900 K": [-830, -632, -433, -233]}, "third": {"300 K": [-776, -577, -379, -179], "600 K": [-814, -616, -417, -216], "900 K": [-831, -633, -434, -233]}}, "conductivity_over_relaxation_time_1e18_per_ohm_m_s": {"300 K": [0.0018, 0.018, 0.18, 1.6], "600 K": [0.001, 0.01, 0.1, 0.96], "900 K": [0.00075, 0.0075, 0.074, 0.7]}, "conductivity_over_relaxation_time_by_axis_1e18_per_ohm_m_s": {"best conducting": {"300 K": [0.0038, 0.038, 0.38, 3.5], "600 K": [0.0024, 0.024, 0.24, 2.2], "900 K": [0.0017, 0.017, 0.17, 1.6]}, "second": {"300 K": [0.0013, 0.013, 0.13, 1.1], "600 K": [0.00064, 0.0064, 0.063, 0.57], "900 K": [0.00043, 0.0043, 0.043, 0.4]}, "third": {"300 K": [0.00021, 0.0021, 0.021, 0.18], "600 K": [0.00012, 0.0012, 0.011, 0.11], "900 K": [8e-05, 0.0008, 0.0079, 0.074]}}, "fermi_level_above_the_conduction_band_bottom_eV": {"300 K": [-0.19, -0.13, -0.07, 0.0], "600 K": [-0.42, -0.31, -0.19, -0.06], "900 K": [-0.67, -0.49, -0.31, -0.13]}, "conductivity_mass_in_electron_masses": {"300 K": [16, 16, 16, 18], "600 K": [27, 27, 27, 29], "900 K": [38, 38, 38, 40]}, "seebeck_mass_in_electron_masses": {"300 K": [9.5, 9.5, 9.4, 8.6], "600 K": [6.4, 6.4, 6.4, 6.0], "900 K": [4.9, 4.9, 4.8, 4.5]}, "highest_power_factor_over_relaxation_time_1e10_W_per_m_K2_s": {"300 K": 5.6, "600 K": 4.9, "900 K": 4.1}, "doping_at_that_power_factor_per_cm3": {"300 K": 9e+20, "600 K": 1e+21, "900 K": 1e+21}, "seebeck_coefficient_at_that_power_factor_microvolt_per_K": {"300 K": -197, "600 K": -226, "900 K": -241}, "gap_of_these_bands_eV": 2.98}, "structure": {"cell": {"a": 4.646, "b": 6.231, "c": 7.628, "alpha": 89.76, "beta": 104.97, "gamma": 91.71}, "sites": [["Ag", "2i", -0.0047, 0.295, 0.1582], ["Ba", "2i", 0.3233, 0.2053, 0.6689], ["F", "2i", 0.2034, 0.9856, 0.3686], ["F", "2i", 0.2179, 0.4937, 0.3455], ["F", "2i", 0.2525, 0.8906, 0.0208], ["F", "2i", 0.2475, 0.3624, -0.0024], ["F", "2i", 0.2719, 0.7484, 0.6883]], "relaxed_in": "r²SCAN", "starting_structure": "a guess, made by putting other elements into another crystal's structure, and relaxing or resizing it with learned potentials"}, "ground_state": {"method": "r²SCAN", "program": "dft", "energy_above_hull_meV_per_atom": 7, "magnetic_order": "none"}, "notes_on_the_results": {"notes": ["The electrons are so heavy that they may hop rather than move in bands, which the calculation assumes.", "The bands are r²SCAN's, corrected by a fit to HSE06's own levels at 44 k-points. Near the edges the fit misses a point that is left out of it by about 4 meV, on average.", "The bands have a gap of 2.98 eV, against a gap of 1.45 eV in r²SCAN with spin–orbit coupling.", "Within 0.3 eV of their bottom, the conduction bands have minima at the zone-boundary point k = (0.5, 0, 0) (one valley). Here k is in the reciprocal axes of the conventional cell. Valleys with a barrier of under 15 meV between them count as one.", "The values without an axis are for grains of all orientations side by side. In so low a symmetry the axes are the conductivity's principal ones, which are found anew at each doping and temperature. It can conduct under 5% as well along the third as it does at best, so the coefficient there is of little use.", "The highest power factor is sought among the dopings of 10¹⁷ to 10²¹ per cm³ that give the coefficient the carriers' own sign, and leave the Fermi level within 0.5 eV of the gap. At 600 and 900 K it is still rising at one of those limits."]}, "run_times": {"this_property": ["r²SCAN+SOC single point with band energies, 5 runs (14 atoms, 48 k-points): from 19 s (bands at 43 k-points) to 52 s (bands at 114 k-points) on 16 vCPUs, summing to 2.9 min.", "Gaussian-process model of a hybrid's correction to the bands, 3 runs: 2 to 3 s each on 4 vCPUs (AMD EPYC), summing to 7 s.", "HSE06+SOC single point with band energies, 2 runs (14 atoms, 24 k-points, light settings): 69 s (bands at 12 k-points) and 87 s (bands at 18 k-points) on 16 vCPUs (AMD EPYC).", "BoltzTraP2, band interpolation and Boltzmann transport (14 atoms, 11 bands, 312 irreducible k-points): 6 s on 4 vCPUs (AMD EPYC).", "BoltzTraP2, band interpolation and search for valleys (14 atoms, 11 bands, 312 irreducible k-points): 2 s on 4 vCPUs (AMD EPYC).", "Together these used 88 vCPU-minutes."]}}